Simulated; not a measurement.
{"formula": "EuYbSn", "space_group": "P6_3/mmc", "property": "relaxed structure and formation energy", "method": {"name": "r²SCAN", "program": "dft", "known_error": "On alloys and other crystals with few anions or none in our tests, it missed measured formation enthalpies by 0.05 eV per atom and volumes by 1.5% on average. Its competing phases and elements may have used any of our builds. Put on one zero, their energies agreed within 0.13 meV per atom in nine of ten, but about one magnetic run in fifty ended in another state."}, "notes": ["A learned potential took the relaxation's first steps, and DFT finished it. No distortion of lower symmetry was looked for, except any that an order of spins or orbitals brings, so the crystal may be unstable against one.", "The hull is built from a list of measured and predicted phases of these elements, in the same method. Most of those were relaxed by a learned potential and then loosely by DFT, which in a few left the potential's cell as it was.", "The states at the Fermi level are averaged over about 0.1 eV.", "Our list of phases has no other structure of this formula, so none was compared.", "r²SCAN can choose the wrong magnetic order in a metal."], "values": {"formation_energy_eV_per_atom": -0.738, "energy_above_hull_meV_per_atom": 0, "cohesive_energy_eV_per_atom": 3.23, "band_gap_eV": 0.0, "states_at_fermi_level_per_eV_per_atom": 0.98, "unenhanced_sommerfeld_coefficient_mJ_per_K2_per_mol_of_atoms": 2.31, "density_g_per_cm3": 8.15, "volume_Å3_per_atom": 30.15, "magnetic_order": "ferromagnetic", "kind_of_order_is_decided_in_this_method": true, "net_moment_μB_per_formula_unit": 7.04, "formation_energy_with_spin_orbit_eV_per_atom": -0.741, "band_gap_with_spin_orbit_eV": 0.0, "states_at_fermi_level_with_spin_orbit_per_eV_per_atom": null, "dimensions_of_bonding": 3, "is_polar": false, "nearest_neighbours_Å": {"Yb–Sn": 3.13, "Eu–Eu": 3.55}, "neighbours": {"Eu": "2 Eu at 3.55 Å, 6 Yb at 3.60 Å and 6 Sn at 3.60 Å", "Yb": "5 Sn (3 at 3.13 and 2 at 3.55 Å) and 6 Eu at 3.60 Å", "Sn": "5 Yb (3 at 3.13 and 2 at 3.55 Å) and 6 Eu at 3.60 Å"}, "lowest_mixture_of_other_formulas": [{"formula": "Eu2Sn", "space_group": "P6_3/mmc", "share_of_atoms": 0.5, "formation_energy_eV_per_atom": -0.74, "structure_is_by_analogy": true}, {"formula": "Yb2Sn", "space_group": "P6_3/mmc", "share_of_atoms": 0.5, "formation_energy_eV_per_atom": -0.73, "structure_is_from": "the Materials Project"}], "energy_above_that_mixture_meV_per_atom": -4}, "structure": {"cell": {"a": 5.427, "c": 7.092}, "sites": [["Eu", "2a", 0, 0, 0], ["Yb", "2c", "1/3", "2/3", 0.25], ["Sn", "2d", "1/3", "2/3", 0.75]], "relaxed_in": "r²SCAN", "before_relaxation": {"source": "a calculated one from the Alexandria database", "space_group": "P6_3/mmc", "cell": {"a": 5.424, "c": 7.24}, "sites": [["Eu", "2a", 0, 0, 0], ["Yb", "2c", "1/3", "2/3", 0.25], ["Sn", "2d", "1/3", "2/3", 0.75]]}}, "notes_on_the_results": {"notes": ["The values with spin–orbit coupling rest on a further run, with no atom moved and the spins started along c. All the others leave it out. The states vary steeply with energy near the Fermi level, so their average can be far from the density at that level itself.", "The formation energy is relative to distorted bcc Eu (antiferromagnetic in r²SCAN), fcc Yb and grey Sn.", "r²SCAN puts Eu's filled 4f levels too high, which narrows the gap of a compound of divalent Eu or closes it, and its volume can be 5% too small. r²SCAN binds trivalent Yb too weakly, by about 0.6 eV for each Yb atom beyond its usual error, and divalent YbCl₂ by 0.4, in our tests against measurement. It also puts Yb's filled 4f levels too high, which narrows the gap of a compound of divalent Yb or closes it. r²SCAN puts grey tin, the reference for Sn, about 0.1 eV per atom too far below white tin, the metal (against the real difference in Mehl et al., arXiv:2010.07168). So a metal's formation energy can be about 0.1 eV too high for each Sn atom, as our fit to measured intermetallics also finds, with a wide scatter. That changes its energy above the hull only where elemental Sn is a competing phase."]}, "run_times": {"relaxation_and_ground_state": ["The learned potential PET-OMat, first guess at the structure, which DFT may not use (6 atoms): 6 s on 4 vCPUs (AMD EPYC).", "r²SCAN single point, 6 runs (spin-polarised): from 18 s (6 atoms, 100 k-points) to 55 s (12 atoms, 192 k-points, light settings) on 4 vCPUs (Intel Xeon), summing to 3.5 min.", "r²SCAN single point, 4 runs (12 atoms, spin-polarised): from 18 s (192 k-points, light settings) to 55 s (350 k-points) on 16 vCPUs (Intel Xeon), summing to 2.0 min.", "r²SCAN relaxation, 2 runs (6 atoms, 294 k-points, spin-polarised): 9 s (2 steps) and 14 s (6 steps) on 16 vCPUs (Intel Xeon).", "r²SCAN single point with band energies (6 atoms, 700 k-points, bands at 114 k-points, spin-polarised): 14 s on 16 vCPUs (Intel Xeon).", "r²SCAN single point with density of states (6 atoms, 108 k-points, 864-point k-mesh for the density of states, spin-polarised): 33 s on 4 vCPUs (Intel Xeon).", "r²SCAN+SOC single point with density of states (6 atoms, 108 k-points, 864-point k-mesh for the density of states): 40 s on 16 vCPUs (Intel Xeon).", "Together these used 69 vCPU-minutes."]}}